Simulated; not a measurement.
{"material": "amorphous SiO₂/largely crystalline HfO₂ with an oxide layer of 75% Ho and 25% Ti", "family": "dipole layers between amorphous silica and largely crystalline hafnia", "design": {"dopant": "Ti", "codopant": "Ho", "share": 75}, "added_cations_1e14_per_cm2": {"Ho": 5.44, "Ti": 1.81}, "method": "Learned potentials made this structure. NEP89 quenched the two films, and PET-MAD relaxed them, and then, with every mass set to 25 u, melted the middle of the stack at 5000 K, held it at 3200 K for 4.5 ps, cooled it to 1400 K in 9 ps and then to 100 K, and relaxed it. r²SCAN in our DFT code at 500 eV (PAW, Γ point, dipole correction) then relaxed it for up to 12 steps, towards 0.12 eV/Å. Atoms tagged 0 stayed where the potentials put them, and those tagged 2 moved as one body. The undoped stacks' and crystalline oxides' values were calculated beforehand in our DFT code, with the same PAW files. A threshold shift is the vacuum step of a blank, which is the same stack with a layer of HfO₂, less this stack's. The learned potential is poor for open 4f shells, so it melted Y in place of Ho, and only the DFT relaxation tells the two apart. There Ho is trivalent, with its 4f electrons held in the core, so their levels are left out of the gap.", "check_against_measurements": "This method missed its check: for six elements, differences between mean shifts were 0.32 V off, where 0.25 was allowed and predicting no change gives 0.44. That supports a large change's direction, and not its size. The other quantities are unchecked. No measured shift was compared for Ho. Measured with Ti alone, in other stacks: about +0.25 V for 1 nm of its oxide (Maeng et al., Applied Physics Letters 96, 082905, 2010).", "limits": "There is no silicon channel, gate metal or fixed charge, and the layer was put at the interface by hand. The potentials have no explicit long-range electrostatics. PET-MAD's energies favour large dipoles more than r²SCAN's do, so it probably exaggerates differences between layers. The slab's free faces can set its gap. The melt's height is fixed by an assumed volume for each oxide, which the added thickness mostly repeats.", "note": "This is one small glass. Its step scatters from glass to glass by 0.6 to 1.2 V, depending on the layer, so only the mean of many is a prediction. A state's shares are as our DFT code divides it among the atoms, and another division would give other shares.", "caution": "Some of these results are doubtful; see the notes after them.", "zero_of_the_shifts": "The blank only adds HfO₂ to HfO₂, which should shift nothing, yet its vacuum step lies 0.26 ± 0.05 V from that of the stack with no layer, for an unknown cause. So the zero of these shifts is unsure by about that much, and those from the blank were mostly more negative than the measured ones. This layer's mean shift is negative from the blank and positive from the stack with no layer, so the calculation doesn't show which way it moves a threshold.", "threshold_shift_of_all_cells_V": {"mean": -0.199, "standard_error": 0.074, "cells": 127, "mean_from_the_stack_with_no_layer": 0.061}, "r2SCAN": {"vacuum_step_hafnia_less_silica_eV": 0.244, "slab_gap_eV": 3.403, "highest_filled_state_shares": {"O": 0.95, "Si": 0.0, "Hf": 0.03, "Ti": 0.0, "Ho": 0.01}, "lowest_empty_state_shares": {"O": 0.36, "Si": 0.14, "Hf": 0.01, "Ti": 0.48, "Ho": 0.01}, "threshold_shift_V": -1.22, "largest_force_left_eV_per_angstrom": 1.482, "dopants": {"Ho": {"effective_coordination_number": 5.67, "oxygen_bond_angstrom": 2.266, "share_of_its_oxygens_on_Si": 0.17, "share_of_its_oxygens_on_Hf": 0.71}, "Ti": {"effective_coordination_number": 4.02, "oxygen_bond_angstrom": 1.876, "share_of_its_oxygens_on_Si": 0.12, "share_of_its_oxygens_on_Hf": 0.5}}, "Si_O_Si_bridges": 45, "oxygens_on_one_Si": 5, "O_O_bonds": 0}, "structure_from_the_learned_potentials": {"cell_angstrom": [10.5, 10.5, 29.0], "elements": "O O O O O O Si O Si Si Si O O O O O Si Si Si O O O O O O Si Si Si O O O Si O O O O Si O O O O Si O O O O Si Si O O Si Si O O Si O O O O O Si Si Si Si O O O Si O O O Si O O Hf O O Hf O Hf O O O Hf O Hf O O O O Hf O Hf Hf Hf Hf O O O O O O Hf O O O Hf O Hf O O O O Hf O O Hf Hf O O O Hf O O Hf O Hf O O O Hf Hf O O O Hf Hf O O O O Hf O O Ti Ho Ho O O Ho O O O O O O O O O O Ho O Ho Ti Ho", "tags": "101110011011010001010010011000100001011110010000100011110011111001010101211122122221221112212111211211222111121122221212211221122111221221112221111111111111111111111", "positions_angstrom": [[7.852, 2.737, 9.635], [5.072, 6.774, 6.424], [5.804, 5.855, 9.753], [8.15, 4.594, 11.581], [0.827, 7.004, 14.531], [7.881, 7.636, 6.087], [1.552, 8.604, 6.43], [5.844, 8.274, 10.785], [4.18, 5.737, 9.676], [4.148, 9.952, 6.262], [8.278, 0.48, 11.724], [3.589, 7.221, 10.099], [2.979, 3.093, 6.332], [3.387, 1.502, 15.963], [3.766, 5.393, 8.154], [9.77, 1.144, 8.519], [4.413, 2.364, 6.563], [4.379, 7.909, 11.359], [8.202, 1.289, 8.923], [3.648, 4.729, 10.834], [1.189, 4.68, 7.913], [5.832, 3.13, 6.255], [1.722, 0.275, 12.066], [2.469, 7.542, 7.294], [9.342, 5.638, 5.366], [0.728, 6.847, 12.932], [3.331, 0.227, 11.789], [9.357, 4.074, 5.813], [6.7, 7.83, 8.279], [0.802, 9.751, 7.293], [0.932, 8.229, 12.068], [0.252, 5.694, 8.774], [4.373, 0.968, 5.715], [9.897, 6.681, 7.774], [2.63, 5.498, 5.831], [8.065, 6.981, 10.559], [3.447, 0.871, 8.716], [8.783, 2.026, 11.906], [0.585, 9.86, 9.914], [6.273, 2.75, 11.822], [9.666, 6.385, 12.774], [7.42, 2.819, 6.535], [1.883, 1.278, 8.533], [4.086, 4.454, 13.514], [0.444, 3.66, 5.725], [4.423, 2.023, 8.151], [1.805, 4.212, 6.456], [0.62, 0.262, 8.532], [6.942, 0.389, 12.7], [3.784, 10.035, 7.855], [9.432, 7.019, 6.234], [6.34, 7.835, 6.701], [6.412, 4.705, 19.748], [0.23, 5.755, 10.281], [6.662, 7.255, 9.802], [7.387, 4.934, 15.362], [8.34, 2.939, 5.127], [7.462, 1.465, 7.468], [4.331, 6.72, 12.505], [3.714, 0.623, 10.274], [5.831, 1.631, 12.923], [8.246, 6.163, 11.991], [3.398, 5.319, 12.347], [3.541, 6.37, 6.879], [8.438, 3.956, 7.211], [7.873, 0.216, 10.125], [2.795, 9.296, 5.557], [7.754, 3.111, 11.212], [5.598, 9.187, 6.137], [9.554, 10.052, 12.115], [0.24, 7.899, 5.69], [0.567, 9.709, 11.541], [7.808, 3.058, 21.855], [4.774, 4.261, 16.101], [2.413, 6.623, 19.725], [3.806, 2.988, 18.354], [7.808, 10.059, 21.856], [3.97, 1.304, 22.352], [1.154, 8.287, 20.035], [1.304, 6.554, 23.447], [7.852, 1.306, 23.812], [10.336, 6.556, 22.054], [10.335, 3.055, 22.056], [7.645, 3.032, 19.686], [2.599, 4.804, 23.824], [1.304, 3.054, 23.448], [7.233, 8.204, 15.937], [1.061, 6.837, 18.0], [8.993, 1.344, 20.231], [7.851, 4.806, 23.81], [6.559, 3.053, 23.442], [3.68, 8.304, 20.216], [9.222, 4.805, 22.34], [4.944, 1.258, 18.454], [4.882, 4.791, 18.355], [7.55, 10.03, 19.742], [0.158, 1.304, 23.868], [8.869, 4.787, 20.186], [3.578, 10.25, 18.034], [5.412, 1.303, 23.873], [6.482, 8.367, 19.335], [2.008, 3.602, 15.0], [1.305, 10.053, 23.448], [0.158, 4.805, 23.87], [2.558, 6.557, 21.866], [6.3, 2.892, 17.826], [2.344, 3.117, 19.751], [8.887, 6.685, 18.206], [6.915, 3.135, 15.909], [10.334, 10.054, 22.057], [4.533, 7.464, 15.796], [1.278, 1.342, 20.047], [5.082, 10.054, 22.06], [6.558, 6.553, 23.441], [2.599, 1.307, 23.825], [5.411, 8.303, 23.873], [5.769, 8.22, 17.239], [9.222, 1.304, 22.34], [0.347, 0.947, 16.446], [2.557, 3.058, 21.865], [7.809, 6.558, 21.855], [7.496, 6.519, 19.633], [1.036, 2.981, 18.063], [2.599, 8.306, 23.822], [3.971, 8.304, 22.351], [8.905, 8.351, 20.195], [10.218, 8.336, 18.511], [5.412, 4.804, 23.873], [7.851, 8.305, 23.81], [3.813, 1.184, 20.2], [2.459, 9.94, 19.814], [10.378, 1.34, 18.622], [0.157, 8.303, 23.87], [5.083, 3.054, 22.06], [9.858, 8.524, 16.453], [6.559, 10.053, 23.442], [9.222, 8.304, 22.34], [3.528, 6.278, 18.029], [8.971, 2.905, 18.16], [6.228, 6.34, 17.881], [5.083, 6.553, 22.059], [3.97, 4.804, 22.352], [2.557, 10.06, 21.866], [3.797, 4.84, 20.182], [3.672, 3.12, 15.096], [9.066, 6.672, 15.534], [2.314, 7.158, 16.179], [8.412, 1.918, 15.503], [1.863, 5.748, 12.524], [8.441, 10.162, 16.201], [5.761, 2.29, 14.417], [4.267, 1.163, 12.732], [1.075, 10.03, 18.265], [6.44, 1.262, 19.841], [7.167, 6.583, 13.096], [10.084, 4.943, 16.236], [2.268, 9.264, 15.725], [1.312, 4.869, 19.93], [8.966, 10.19, 18.297], [6.33, 10.311, 17.54], [10.25, 4.875, 18.423], [3.74, 9.19, 12.041], [0.046, 2.964, 15.711], [2.163, 0.182, 16.648], [5.62, 6.018, 14.522]]}, "structure_after_r2SCAN": {"cell_angstrom": [10.5, 10.5, 29.0], "elements": "O O O O O O Si O Si Si Si O O O O O Si Si Si O O O O O O Si Si Si O O O Si O O O O Si O O O O Si O O O O Si Si O O Si Si O O Si O O O O O Si Si Si Si O O O Si O O O Si O O Hf O O Hf O Hf O O O Hf O Hf O O O O Hf O Hf Hf Hf Hf O O O O O O Hf O O O Hf O Hf O O O O Hf O O Hf Hf O O O Hf O O Hf O Hf O O O Hf Hf O O O Hf Hf O O O O Hf O O Ti Ho Ho O O Ho O O O O O O O O O O Ho O Ho Ti Ho", "tags": "101110011011010001010010011000100001011110010000100011110011111001010101211122122221221112212111211211222111121122221212211221122111221221112221111111111111111111111", "positions_angstrom": [[7.808, 2.728, 9.588], [5.072, 6.774, 6.424], [5.866, 5.821, 9.706], [8.097, 4.583, 11.467], [0.79, 6.815, 14.336], [7.881, 7.636, 6.087], [1.552, 8.604, 6.43], [5.919, 8.22, 10.801], [4.248, 5.725, 9.637], [4.148, 9.952, 6.262], [8.352, 0.466, 11.705], [3.662, 7.208, 10.042], [2.979, 3.093, 6.332], [2.758, 1.708, 15.19], [3.766, 5.393, 8.154], [9.77, 1.144, 8.519], [4.413, 2.364, 6.563], [4.437, 7.86, 11.33], [8.202, 1.289, 8.923], [3.687, 4.648, 10.693], [1.189, 4.68, 7.913], [5.832, 3.13, 6.255], [1.804, 0.228, 12.072], [2.469, 7.542, 7.294], [9.342, 5.638, 5.366], [0.749, 6.76, 12.751], [3.422, 0.183, 11.802], [9.357, 4.074, 5.813], [6.7, 7.83, 8.279], [0.802, 9.751, 7.293], [0.972, 8.175, 11.955], [0.252, 5.694, 8.774], [4.373, 0.968, 5.715], [9.897, 6.681, 7.774], [2.63, 5.498, 5.831], [8.174, 6.944, 10.37], [3.447, 0.871, 8.716], [8.844, 2.02, 11.786], [0.626, 9.86, 9.896], [6.315, 2.66, 11.819], [9.709, 6.281, 12.578], [7.42, 2.819, 6.535], [1.883, 1.278, 8.533], [4.083, 4.238, 13.286], [0.444, 3.66, 5.725], [4.423, 2.023, 8.151], [1.805, 4.212, 6.456], [0.62, 0.262, 8.532], [7.072, 0.333, 12.727], [3.784, 10.035, 7.855], [9.432, 7.019, 6.234], [6.34, 7.835, 6.701], [6.493, 4.699, 19.251], [0.261, 5.719, 10.273], [6.705, 7.228, 9.776], [7.391, 4.986, 14.979], [8.34, 2.939, 5.127], [7.462, 1.465, 7.468], [4.368, 6.595, 12.397], [3.733, 0.601, 10.266], [5.946, 1.581, 13.011], [8.289, 6.154, 11.822], [3.425, 5.204, 12.202], [3.541, 6.37, 6.879], [8.438, 3.956, 7.211], [7.909, 0.19, 10.107], [2.795, 9.296, 5.557], [7.747, 3.078, 11.176], [5.598, 9.187, 6.137], [9.638, 10.052, 12.098], [0.24, 7.899, 5.69], [0.641, 9.689, 11.521], [7.886, 2.973, 21.248], [4.777, 4.637, 15.766], [2.397, 6.532, 19.166], [3.794, 2.924, 17.579], [7.886, 9.974, 21.248], [4.048, 1.219, 21.745], [1.217, 8.208, 19.404], [1.382, 6.468, 22.84], [7.93, 1.221, 23.205], [10.414, 6.47, 21.446], [10.413, 2.97, 21.448], [7.654, 3.005, 19.161], [2.677, 4.719, 23.216], [1.382, 2.968, 22.841], [7.228, 8.156, 15.49], [1.044, 6.661, 17.396], [9.063, 1.266, 19.622], [7.929, 4.72, 23.203], [6.637, 2.967, 22.835], [3.751, 8.246, 19.594], [9.3, 4.719, 21.733], [5.061, 1.269, 17.881], [4.97, 4.784, 17.844], [7.615, 10.015, 19.165], [0.236, 1.218, 23.261], [8.97, 4.692, 19.568], [3.648, 10.3, 17.344], [5.49, 1.218, 23.266], [6.54, 8.339, 18.851], [2.145, 4.48, 15.234], [1.383, 9.967, 22.841], [0.236, 4.72, 23.262], [2.636, 6.472, 21.259], [6.336, 2.928, 17.329], [2.41, 3.016, 19.125], [8.93, 6.563, 17.535], [7.628, 3.188, 15.691], [10.412, 9.968, 21.45], [4.546, 7.564, 15.398], [1.362, 1.219, 19.434], [5.16, 9.968, 21.453], [6.636, 6.467, 22.834], [2.677, 1.222, 23.217], [5.489, 8.217, 23.266], [5.795, 8.27, 16.81], [9.3, 1.219, 21.733], [0.295, 0.733, 15.909], [2.635, 2.973, 21.258], [7.887, 6.472, 21.248], [7.577, 6.491, 19.052], [1.008, 2.84, 17.456], [2.677, 8.221, 23.215], [4.049, 8.218, 21.743], [8.973, 8.237, 19.567], [10.259, 8.232, 17.886], [5.49, 4.718, 23.266], [7.929, 8.22, 23.202], [3.89, 1.169, 19.571], [2.57, 9.859, 19.191], [10.43, 1.177, 18.058], [0.235, 8.217, 23.263], [5.161, 2.968, 21.453], [9.862, 8.475, 15.888], [6.637, 9.967, 22.835], [9.3, 8.218, 21.732], [3.582, 6.276, 17.578], [8.884, 2.804, 17.556], [6.251, 6.362, 17.4], [5.161, 6.467, 21.451], [4.048, 4.718, 21.744], [2.635, 9.974, 21.259], [3.848, 4.656, 19.592], [3.592, 3.435, 15.036], [9.067, 6.539, 15.156], [2.46, 6.916, 15.726], [8.724, 1.814, 14.895], [1.913, 5.689, 12.342], [8.526, 10.099, 15.599], [5.994, 2.228, 14.478], [4.425, 1.038, 12.727], [1.155, 9.914, 17.676], [6.499, 1.232, 19.324], [7.254, 6.739, 12.874], [9.714, 4.433, 15.666], [2.257, 9.093, 15.132], [1.359, 4.733, 19.289], [9.026, 10.09, 17.711], [6.426, 10.314, 17.079], [10.275, 4.742, 17.813], [3.779, 9.121, 12.006], [0.482, 2.75, 15.2], [2.119, 0.033, 16.027], [5.735, 6.114, 14.313]]}, "notes_on_the_results": {"known_limit": "Where our DFT code holds a lanthanide's 4f shell in the core, it uses pslibrary's PAW files with an added f projector. That projector was set by agreement with VASP, so a repeat in VASP isn't wholly independent. "}, "run_times": ["melt and quench of 2 cells with the learned potential PET-MAD, 64 runs (165 atoms): 2,099 to 6,058 s each on 4 vCPUs (AMD EPYC, Intel Xeon).", "r²SCAN relaxation in our DFT code, 128 runs (165 atoms): 140 to 911 s each on 16 vCPUs (AMD EPYC, Intel Xeon).", "HSE06 single point in our DFT code, 4 runs (165 atoms): 481 to 736 s each on 16 vCPUs (AMD EPYC)."]}